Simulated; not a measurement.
{"material": "amorphous Hf₀.₇Nb₀.₃O₂.₁₅ on 4H-SiC", "family": "amorphous insulators on GaN and silicon carbide", "design": {"channel": "4H-SiC", "host": "Hf", "guest": "Nb", "share": 0.3, "nitrogen": 0}, "what": "one periodic stack of amorphous Hf₀.₇Nb₀.₃O₂.₁₅ and 4H-SiC(0001), with two interfaces", "formula": "Hf19Nb8C120H24O70Si120", "method": "Quenched from the melt with the learned potential PET-MAD, and partly relaxed in r²SCAN with the channel's inner planes held. The barriers use this stack's line-up, HSE06 edges for the channel, and dielectric-dependent PBE0 edges for the vibrating glass. The channel is two mirrored halves, whose backs are capped with hydrogen and face each other across a gap.", "check_against_measurements": {"summary": "Barriers for holes were compared with 18 photoemission values from three groups, mostly of simple oxides on GaN. A change of insulator within one group's values was 0.63 eV off, against 1.03 eV for predicting no change, but among the metal oxides alone it was hardly better than predicting no change. Barriers for electrons failed the same check (1.6 eV off, no better than no change), and oxynitrides, the interface's own dipole and the other properties are unchecked.", "properties": {"barrier for holes": {"bar": "missed, with an error in a change of 0.63 eV, where 0.5 was allowed and predicting no change gives 1.03", "least_change_taken_as_resolved": "0.65 eV"}}, "failed": {"barrier for electrons": "an error in a change of 1.63 eV, against a bar of 0.50 and 1.60 for predicting no change"}}, "known_limit": "Against 12 measured cases on GaN and SiC, ten of this method's conduction edges were within about 0.8 eV, as often high as low. MgO's was about 3 eV too low, and that of an oxide of Al and Ti 1.5 eV too high. So a change in the barrier for electrons between insulators was no better than predicting none.", "caveats": ["By our own rule, a cell is partly crystallised if its cations' strongest Bragg peak is over half a perfect crystal's. Glassy ones have 0.15 to 0.4 of it, and some lie between.", "The hybrid's gaps of these glasses can miss those of real films by about 2 eV either way. Silica's is 9.9 eV against a measured 8.9 (Afanas'ev and Stesmans, 2000), and MgO's barriers on GaN are 2.3 eV for holes and 0.1 for electrons, against a measured 1.2 and 2.8 (Supardan and colleagues, 2019)."], "against_photoemission": "This very pair wasn't compared. In the check's HfO₂ on 4H-SiC, the insulator's conduction edge over the channel's valence edge is 0.23 eV above one group's measured value, and the barrier for holes is 0.57 eV above one group's measured value. This design may miss by another amount.", "quench_ps": 13.8, "partly_crystallised": false, "strongest_bragg_peak_of_the_cations": 0.237, "barriers_ev": {"electrons": 0.243, "holes": 2.195}, "r2scan_gap_at_one_k_point_ev": 1.519, "largest_force_left_ev_angstrom": 0.113, "structure_from_learned_potential": {"lattice_angstrom": [[9.228, 5.328, 0.0], [-9.228, 5.328, 0.0], [0.0, 0.0, 43.335]], "sites_fractional": [["Si", 0.9999, 0.4982, 0.6329], ["Si", 0.1659, 0.831, 0.6329], ["Si", 0.9993, 0.9977, 0.633], ["Si", 0.1666, 0.3366, 0.6338], ["Si", 0.3352, 0.6666, 0.6331], ["Si", 0.3336, 0.1665, 0.6353], ["Si", 0.4998, 0.5002, 0.6332], ["Si", 0.6694, 0.8371, 0.633], ["Si", 0.4994, 0.9991, 0.6325], ["Si", 0.6678, 0.3349, 0.6322], ["Si", 0.8319, 0.6665, 0.6321], ["Si", 0.8315, 0.1674, 0.632], ["C", 0.1677, 0.666, 0.6185], ["C", 0.3321, 0.9995, 0.619], ["C", 0.1674, 0.1674, 0.6199], ["C", 0.3341, 0.5006, 0.6183], ["C", 0.5006, 0.8335, 0.6182], ["C", 0.4991, 0.3328, 0.6188], ["C", 0.6659, 0.6676, 0.6183], ["C", 0.8353, 0.002, 0.6177], ["C", 0.6648, 0.1663, 0.6178], ["C", 0.8342, 0.5009, 0.6179], ["C", 0.0006, 0.8323, 0.6181], ["C", 0.9993, 0.3325, 0.6177], ["Si", 0.1669, 0.6665, 0.5747], ["Si", 0.3329, 0.0001, 0.5749], ["Si", 0.1669, 0.167, 0.5754], ["Si", 0.3334, 0.5001, 0.5747], ["Si", 0.5001, 0.8332, 0.5746], ["Si", 0.4993, 0.3329, 0.5749], ["Si", 0.6663, 0.6668, 0.5746], ["Si", 0.8339, 0.0005, 0.5744], ["Si", 0.6662, 0.1665, 0.5743], ["Si", 0.8335, 0.5001, 0.5744], ["Si", 0.0002, 0.8332, 0.5745], ["Si", 1.0, 0.3331, 0.5745], ["C", 0.1667, 0.5, 0.5599], ["C", 0.3333, 0.8333, 0.5599], ["C", 0.1667, 1.0, 0.5599], ["C", 0.3333, 0.3333, 0.5599], ["C", 0.5, 0.6667, 0.5599], ["C", 0.5, 0.1667, 0.5599], ["C", 0.6667, 0.5, 0.5599], ["C", 0.8333, 0.8333, 0.5599], ["C", 0.6667, 1.0, 0.5599], ["C", 0.8333, 0.3333, 0.5599], ["C", 0.0, 0.6667, 0.5599], ["C", 0.0, 0.1667, 0.5599], ["Si", 0.1667, 0.5, 0.5162], ["Si", 0.3333, 0.8333, 0.5162], ["Si", 0.1667, 1.0, 0.5162], ["Si", 0.3333, 0.3333, 0.5162], ["Si", 0.5, 0.6667, 0.5162], ["Si", 0.5, 0.1667, 0.5162], ["Si", 0.6667, 0.5, 0.5162], ["Si", 0.8333, 0.8333, 0.5162], ["Si", 0.6667, 1.0, 0.5162], ["Si", 0.8333, 0.3333, 0.5162], ["Si", 0.0, 0.6667, 0.5162], ["Si", 0.0, 0.1667, 0.5162], ["C", 0.1667, 0.6667, 0.5016], ["C", 0.3333, 0.0, 0.5016], ["C", 0.1667, 0.1667, 0.5016], ["C", 0.3333, 0.5, 0.5016], ["C", 0.5, 0.8333, 0.5016], ["C", 0.5, 0.3333, 0.5016], ["C", 0.6667, 0.6667, 0.5016], ["C", 0.8333, 0.0, 0.5016], ["C", 0.6667, 0.1667, 0.5016], ["C", 0.8333, 0.5, 0.5016], ["C", 0.0, 0.8333, 0.5016], ["C", 0.0, 0.3333, 0.5016], ["Si", 0.1667, 0.6667, 0.4581], ["Si", 0.3333, 0.0, 0.4581], ["Si", 0.1667, 0.1667, 0.4581], ["Si", 0.3333, 0.5, 0.4581], ["Si", 0.5, 0.8333, 0.4581], ["Si", 0.5, 0.3333, 0.4581], ["Si", 0.6667, 0.6667, 0.4581], ["Si", 0.8333, 0.0, 0.4581], ["Si", 0.6667, 0.1667, 0.4581], ["Si", 0.8333, 0.5, 0.4581], ["Si", 0.0, 0.8333, 0.4581], ["Si", 0.0, 0.3333, 0.4581], ["C", 1.0, 0.5, 0.4437], ["C", 0.1667, 0.8333, 0.4437], ["C", 0.0, 0.0, 0.4437], ["C", 0.1667, 0.3333, 0.4437], ["C", 0.3333, 0.6667, 0.4437], ["C", 0.3333, 0.1667, 0.4437], ["C", 0.5, 0.5, 0.4437], ["C", 0.6667, 0.8333, 0.4437], ["C", 0.5, 1.0, 0.4437], ["C", 0.6667, 0.3333, 0.4437], ["C", 0.8333, 0.6667, 0.4437], ["C", 0.8333, 0.1667, 0.4437], ["Si", 1.0, 0.5, 0.4], ["Si", 0.1667, 0.8333, 0.4], ["Si", 0.0, 0.0, 0.4], ["Si", 0.1667, 0.3333, 0.4], ["Si", 0.3333, 0.6667, 0.4], ["Si", 0.3333, 0.1667, 0.4], ["Si", 0.5, 0.5, 0.4], ["Si", 0.6667, 0.8333, 0.4], ["Si", 0.5, 1.0, 0.4], ["Si", 0.6667, 0.3333, 0.4], ["Si", 0.8333, 0.6667, 0.4], ["Si", 0.8333, 0.1667, 0.4], ["C", 0.1667, 0.6667, 0.3854], ["C", 0.3333, 0.0, 0.3854], ["C", 0.1667, 0.1667, 0.3854], ["C", 0.3333, 0.5, 0.3854], ["C", 0.5, 0.8333, 0.3854], ["C", 0.5, 0.3333, 0.3854], ["C", 0.6667, 0.6667, 0.3854], ["C", 0.8333, 0.0, 0.3854], ["C", 0.6667, 0.1667, 0.3854], ["C", 0.8333, 0.5, 0.3854], ["C", 0.0, 0.8333, 0.3854], ["C", 0.0, 0.3333, 0.3854], ["H", 0.1667, 0.6667, 0.3607], ["H", 0.3333, 0.0, 0.3607], ["H", 0.1667, 0.1667, 0.3607], ["H", 0.3333, 0.5, 0.3607], ["H", 0.5, 0.8333, 0.3607], ["H", 0.5, 0.3333, 0.3607], ["H", 0.6667, 0.6667, 0.3607], ["H", 0.8333, 0.0, 0.3607], ["H", 0.6667, 0.1667, 0.3607], ["H", 0.8333, 0.5, 0.3607], ["H", 0.0, 0.8333, 0.3607], ["H", 0.0, 0.3333, 0.3607], ["Si", 0.0035, 0.5022, 0.0007], ["Si", 0.1704, 0.8424, 0.9996], ["Si", 0.0002, 0.0013, 0.9993], ["Si", 0.1694, 0.3342, 0.0026], ["Si", 0.3346, 0.6699, 0.9994], ["Si", 0.3395, 0.1721, 0.0013], ["Si", 0.499, 0.5061, 0.0018], ["Si", 0.6647, 0.8373, 0.9977], ["Si", 0.5017, 0.0005, 0.0001], ["Si", 0.6691, 0.3411, 0.0009], ["Si", 0.8389, 0.6727, 0.9999], ["Si", 0.8379, 0.1719, 0.9976], ["C", 0.1693, 0.6727, 0.0134], ["C", 0.3375, 0.0041, 0.0148], ["C", 0.1687, 0.166, 0.0146], ["C", 0.3334, 0.5048, 0.0158], ["C", 0.5007, 0.8348, 0.0144], ["C", 0.5025, 0.3394, 0.0156], ["C", 0.6703, 0.673, 0.0132], ["C", 0.8329, 0.0031, 0.0127], ["C", 0.6694, 0.1707, 0.0127], ["C", 0.8368, 0.5047, 0.0148], ["C", 0.0029, 0.8373, 0.0148], ["C", 0.0009, 0.3343, 0.0148], ["Si", 0.1673, 0.668, 0.0577], ["Si", 0.3338, 0.0003, 0.0583], ["Si", 0.1668, 0.1659, 0.0582], ["Si", 0.3333, 0.5012, 0.0587], ["Si", 0.5002, 0.8333, 0.058], ["Si", 0.5003, 0.3343, 0.0587], ["Si", 0.6677, 0.6685, 0.0576], ["Si", 0.8329, 0.0005, 0.0572], ["Si", 0.6675, 0.1672, 0.0574], ["Si", 0.8339, 0.501, 0.0582], ["Si", 0.0006, 0.8339, 0.0581], ["Si", 0.9993, 0.3329, 0.0582], ["C", 0.1667, 0.5, 0.0725], ["C", 0.3333, 0.8333, 0.0725], ["C", 0.1667, 1.0, 0.0725], ["C", 0.3333, 0.3333, 0.0725], ["C", 0.5, 0.6667, 0.0725], ["C", 0.5, 0.1667, 0.0725], ["C", 0.6667, 0.5, 0.0725], ["C", 0.8333, 0.8333, 0.0725], ["C", 0.6667, 1.0, 0.0725], ["C", 0.8333, 0.3333, 0.0725], ["C", 0.0, 0.6667, 0.0725], ["C", 0.0, 0.1667, 0.0725], ["Si", 0.1667, 0.5, 0.1162], ["Si", 0.3333, 0.8333, 0.1162], ["Si", 0.1667, 1.0, 0.1162], ["Si", 0.3333, 0.3333, 0.1162], ["Si", 0.5, 0.6667, 0.1162], ["Si", 0.5, 0.1667, 0.1162], ["Si", 0.6667, 0.5, 0.1162], ["Si", 0.8333, 0.8333, 0.1162], ["Si", 0.6667, 1.0, 0.1162], ["Si", 0.8333, 0.3333, 0.1162], ["Si", 0.0, 0.6667, 0.1162], ["Si", 0.0, 0.1667, 0.1162], ["C", 0.1667, 0.6667, 0.1308], ["C", 0.3333, 0.0, 0.1308], ["C", 0.1667, 0.1667, 0.1308], ["C", 0.3333, 0.5, 0.1308], ["C", 0.5, 0.8333, 0.1308], ["C", 0.5, 0.3333, 0.1308], ["C", 0.6667, 0.6667, 0.1308], ["C", 0.8333, 0.0, 0.1308], ["C", 0.6667, 0.1667, 0.1308], ["C", 0.8333, 0.5, 0.1308], ["C", 0.0, 0.8333, 0.1308], ["C", 0.0, 0.3333, 0.1308], ["Si", 0.1667, 0.6667, 0.1743], ["Si", 0.3333, 0.0, 0.1743], ["Si", 0.1667, 0.1667, 0.1743], ["Si", 0.3333, 0.5, 0.1743], ["Si", 0.5, 0.8333, 0.1743], ["Si", 0.5, 0.3333, 0.1743], ["Si", 0.6667, 0.6667, 0.1743], ["Si", 0.8333, 0.0, 0.1743], ["Si", 0.6667, 0.1667, 0.1743], ["Si", 0.8333, 0.5, 0.1743], ["Si", 0.0, 0.8333, 0.1743], ["Si", 0.0, 0.3333, 0.1743], ["C", 1.0, 0.5, 0.1887], ["C", 0.1667, 0.8333, 0.1887], ["C", 0.0, 0.0, 0.1887], ["C", 0.1667, 0.3333, 0.1887], ["C", 0.3333, 0.6667, 0.1887], ["C", 0.3333, 0.1667, 0.1887], ["C", 0.5, 0.5, 0.1887], ["C", 0.6667, 0.8333, 0.1887], ["C", 0.5, 1.0, 0.1887], ["C", 0.6667, 0.3333, 0.1887], ["C", 0.8333, 0.6667, 0.1887], ["C", 0.8333, 0.1667, 0.1887], ["Si", 1.0, 0.5, 0.2324], ["Si", 0.1667, 0.8333, 0.2324], ["Si", 0.0, 0.0, 0.2324], ["Si", 0.1667, 0.3333, 0.2324], ["Si", 0.3333, 0.6667, 0.2324], ["Si", 0.3333, 0.1667, 0.2324], ["Si", 0.5, 0.5, 0.2324], ["Si", 0.6667, 0.8333, 0.2324], ["Si", 0.5, 1.0, 0.2324], ["Si", 0.6667, 0.3333, 0.2324], ["Si", 0.8333, 0.6667, 0.2324], ["Si", 0.8333, 0.1667, 0.2324], ["C", 0.1667, 0.6667, 0.247], ["C", 0.3333, 0.0, 0.247], ["C", 0.1667, 0.1667, 0.247], ["C", 0.3333, 0.5, 0.247], ["C", 0.5, 0.8333, 0.247], ["C", 0.5, 0.3333, 0.247], ["C", 0.6667, 0.6667, 0.247], ["C", 0.8333, 0.0, 0.247], ["C", 0.6667, 0.1667, 0.247], ["C", 0.8333, 0.5, 0.247], ["C", 0.0, 0.8333, 0.247], ["C", 0.0, 0.3333, 0.247], ["H", 0.1667, 0.6667, 0.2717], ["H", 0.3333, 0.0, 0.2717], ["H", 0.1667, 0.1667, 0.2717], ["H", 0.3333, 0.5, 0.2717], ["H", 0.5, 0.8333, 0.2717], ["H", 0.5, 0.3333, 0.2717], ["H", 0.6667, 0.6667, 0.2717], ["H", 0.8333, 0.0, 0.2717], ["H", 0.6667, 0.1667, 0.2717], ["H", 0.8333, 0.5, 0.2717], ["H", 0.0, 0.8333, 0.2717], ["H", 0.0, 0.3333, 0.2717], ["O", 0.7059, 0.8872, 0.7775], ["O", 0.1113, 0.5074, 0.8196], ["Hf", 0.4343, 0.5348, 0.8682], ["O", 0.8468, 0.1789, 0.959], ["Hf", 0.2965, 0.1929, 0.8744], ["O", 0.1711, 0.4918, 0.7236], ["O", 0.4667, 0.2042, 0.9044], ["O", 0.8632, 0.6204, 0.7253], ["O", 0.8782, 0.0363, 0.9001], ["O", 0.6949, 0.0248, 0.7229], ["O", 0.6107, 0.8532, 0.8868], ["O", 0.8589, 0.8675, 0.7225], ["Nb", 0.7805, 0.8529, 0.869], ["O", 0.5688, 0.5857, 0.7261], ["O", 0.0122, 0.6816, 0.9124], ["Hf", 0.3376, 0.1774, 0.7189], ["O", 0.3165, 0.0749, 0.7756], ["Hf", 0.0405, 0.313, 0.837], ["O", 0.2827, 0.0699, 0.8414], ["Hf", 0.6784, 0.3826, 0.871], ["O", 0.9873, 0.1731, 0.7152], ["O", 0.4241, 0.7451, 0.7292], ["O", 0.1801, 0.8729, 0.9613], ["O", 0.3439, 0.6745, 0.6714], ["O", 0.4861, 0.3757, 0.8588], ["O", 0.3838, 0.6338, 0.8366], ["O", 0.4481, 0.0121, 0.7266], ["O", 0.4961, 0.9972, 0.6708], ["O", 0.1918, 0.0259, 0.9089], ["Hf", 0.5517, 0.9247, 0.7576], ["O", 0.5622, 0.2974, 0.7226], ["O", 0.6431, 0.0668, 0.9094], ["O", 0.3672, 0.1819, 0.9633], ["O", 0.8593, 0.6808, 0.9617], ["O", 0.2148, 0.324, 0.8567], ["Hf", 0.6417, 0.0426, 0.8612], ["O", 0.3615, 0.8592, 0.9117], ["O", 0.1701, 0.3586, 0.671], ["O", 0.3355, 0.1625, 0.6731], ["Hf", 0.3601, 0.0239, 0.932], ["Nb", 0.8376, 0.9955, 0.6996], ["O", 0.6708, 0.3642, 0.9631], ["Nb", 0.866, 0.1968, 0.9146], ["Hf", 0.4385, 0.0631, 0.8119], ["O", 0.8959, 0.845, 0.8314], ["Hf", 0.3324, 0.8265, 0.701], ["O", 0.8219, 0.1683, 0.67], ["O", 0.5975, 0.1984, 0.8454], ["O", 0.6485, 0.6574, 0.8634], ["O", 0.8609, 0.2239, 0.8627], ["Nb", 0.5123, 0.8367, 0.9264], ["O", 0.8451, 0.5386, 0.8502], ["Hf", 0.9924, 0.7991, 0.7032], ["O", 0.9868, 0.9757, 0.6707], ["O", 0.3444, 0.3758, 0.91], ["O", 0.1632, 0.822, 0.6716], ["O", 0.4142, 0.6354, 0.9075], ["O", 0.0016, 0.4893, 0.6702], ["O", 0.6404, 0.8379, 0.9597], ["O", 0.003, 0.9173, 0.7769], ["O", 0.502, 0.5025, 0.6711], ["O", 0.9872, 0.1642, 0.8048], ["Hf", 0.8663, 0.5155, 0.9343], ["O", 0.1818, 0.7298, 0.86], ["O", 0.1754, 0.3326, 0.9656], ["Hf", 0.0158, 0.861, 0.9307], ["O", 0.4483, 0.9159, 0.8405], ["O", 0.6007, 0.0903, 0.7857], ["O", 0.0583, 0.3618, 0.9101], ["O", 0.3121, 0.3382, 0.7253], ["O", 0.3421, 0.8452, 0.7868], ["Nb", 0.2621, 0.7088, 0.8243], ["O", 0.9318, 0.8303, 0.8865], ["Hf", 0.0007, 0.7364, 0.8504], ["O", 0.6855, 0.8577, 0.6702], ["O", 0.1602, 0.7688, 0.7328], ["O", 0.6784, 0.5, 0.9104], ["O", 0.1503, 0.9881, 0.7276], ["O", 0.9934, 0.9869, 0.9621], ["Nb", 0.8796, 0.9618, 0.7978], ["O", 0.0975, 0.77, 0.8074], ["O", 0.4858, 0.5055, 0.9643], ["O", 0.4907, 0.9846, 0.9621], ["Nb", 0.0158, 0.3613, 0.7018], ["O", 0.8395, 0.3217, 0.7204], ["O", 0.7549, 0.9661, 0.8374], ["Hf", 0.6472, 0.1786, 0.7024], ["O", 0.7974, 0.3442, 0.9055], ["Hf", 0.508, 0.3727, 0.9361], ["O", 0.0027, 0.4962, 0.9632], ["Hf", 0.2427, 0.474, 0.9329], ["O", 0.3359, 0.666, 0.961], ["O", 0.6719, 0.3379, 0.6699], ["Hf", 0.3803, 0.5353, 0.7073], ["O", 0.8298, 0.6653, 0.67], ["Nb", 0.1666, 0.8873, 0.7671], ["Hf", 0.6756, 0.5098, 0.7045]]}, "structure_after_r2scan": {"lattice_angstrom": [[9.228, 5.328, 0.0], [-9.228, 5.328, 0.0], [0.0, 0.0, 43.335]], "sites_fractional": [["Si", 0.9983, 0.4963, 0.6326], ["Si", 0.1641, 0.8293, 0.6326], ["Si", 0.9979, 0.9963, 0.6326], ["Si", 0.1657, 0.3354, 0.6334], ["Si", 0.3338, 0.665, 0.6324], ["Si", 0.3319, 0.1647, 0.6344], ["Si", 0.4984, 0.4984, 0.6325], ["Si", 0.668, 0.8357, 0.6325], ["Si", 0.4977, 0.9972, 0.6321], ["Si", 0.6662, 0.3327, 0.6318], ["Si", 0.8301, 0.6644, 0.6318], ["Si", 0.8303, 0.1655, 0.6316], ["C", 0.1662, 0.6645, 0.6184], ["C", 0.3307, 0.9979, 0.6187], ["C", 0.1659, 0.1662, 0.6197], ["C", 0.333, 0.4992, 0.618], ["C", 0.4994, 0.8322, 0.618], ["C", 0.4981, 0.3313, 0.6185], ["C", 0.6648, 0.6663, 0.6182], ["C", 0.8342, 0.0006, 0.6175], ["C", 0.6636, 0.1647, 0.6178], ["C", 0.8329, 0.4992, 0.6178], ["C", 0.9991, 0.8308, 0.6181], ["C", 0.9982, 0.331, 0.6176], ["Si", 0.1665, 0.6662, 0.5746], ["Si", 0.3326, 0.9997, 0.5748], ["Si", 0.1665, 0.1667, 0.5752], ["Si", 0.3333, 0.4999, 0.5745], ["Si", 0.4999, 0.833, 0.5744], ["Si", 0.4992, 0.3327, 0.5747], ["Si", 0.6661, 0.6666, 0.5745], ["Si", 0.8338, 0.0003, 0.5743], ["Si", 0.6659, 0.1662, 0.5743], ["Si", 0.8333, 0.4998, 0.5744], ["Si", 1.0, 0.8328, 0.5744], ["Si", 0.9997, 0.3327, 0.5744], ["C", 0.1667, 0.5, 0.5599], ["C", 0.3333, 0.8333, 0.5599], ["C", 0.1667, 1.0, 0.5599], ["C", 0.3333, 0.3333, 0.5599], ["C", 0.5, 0.6667, 0.5599], ["C", 0.5, 0.1667, 0.5599], ["C", 0.6667, 0.5, 0.5599], ["C", 0.8333, 0.8333, 0.5599], ["C", 0.6667, 1.0, 0.5599], ["C", 0.8333, 0.3333, 0.5599], ["C", 0.0, 0.6667, 0.5599], ["C", 0.0, 0.1667, 0.5599], ["Si", 0.1667, 0.5, 0.5162], ["Si", 0.3333, 0.8333, 0.5162], ["Si", 0.1667, 1.0, 0.5162], ["Si", 0.3333, 0.3333, 0.5162], ["Si", 0.5, 0.6667, 0.5162], ["Si", 0.5, 0.1667, 0.5162], ["Si", 0.6667, 0.5, 0.5162], ["Si", 0.8333, 0.8333, 0.5162], ["Si", 0.6667, 1.0, 0.5162], ["Si", 0.8333, 0.3333, 0.5162], ["Si", 0.0, 0.6667, 0.5162], ["Si", 0.0, 0.1667, 0.5162], ["C", 0.1667, 0.6667, 0.5016], ["C", 0.3333, 0.0, 0.5016], ["C", 0.1667, 0.1667, 0.5016], ["C", 0.3333, 0.5, 0.5016], ["C", 0.5, 0.8333, 0.5016], ["C", 0.5, 0.3333, 0.5016], ["C", 0.6667, 0.6667, 0.5016], ["C", 0.8333, 0.0, 0.5016], ["C", 0.6667, 0.1667, 0.5016], ["C", 0.8333, 0.5, 0.5016], ["C", 0.0, 0.8333, 0.5016], ["C", 0.0, 0.3333, 0.5016], ["Si", 0.1667, 0.6667, 0.4581], ["Si", 0.3333, 0.0, 0.4581], ["Si", 0.1667, 0.1667, 0.4581], ["Si", 0.3333, 0.5, 0.4581], ["Si", 0.5, 0.8333, 0.4581], ["Si", 0.5, 0.3333, 0.4581], ["Si", 0.6667, 0.6667, 0.4581], ["Si", 0.8333, 0.0, 0.4581], ["Si", 0.6667, 0.1667, 0.4581], ["Si", 0.8333, 0.5, 0.4581], ["Si", 0.0, 0.8333, 0.4581], ["Si", 0.0, 0.3333, 0.4581], ["C", 1.0, 0.5, 0.4437], ["C", 0.1667, 0.8333, 0.4437], ["C", 0.0, 0.0, 0.4437], ["C", 0.1667, 0.3333, 0.4437], ["C", 0.3333, 0.6667, 0.4437], ["C", 0.3333, 0.1667, 0.4437], ["C", 0.5, 0.5, 0.4437], ["C", 0.6667, 0.8333, 0.4437], ["C", 0.5, 1.0, 0.4437], ["C", 0.6667, 0.3333, 0.4437], ["C", 0.8333, 0.6667, 0.4437], ["C", 0.8333, 0.1667, 0.4437], ["Si", 1.0, 0.5, 0.4], ["Si", 0.1667, 0.8333, 0.4], ["Si", 0.0, 0.0, 0.4], ["Si", 0.1667, 0.3333, 0.4], ["Si", 0.3333, 0.6667, 0.4], ["Si", 0.3333, 0.1667, 0.4], ["Si", 0.5, 0.5, 0.4], ["Si", 0.6667, 0.8333, 0.4], ["Si", 0.5, 1.0, 0.4], ["Si", 0.6667, 0.3333, 0.4], ["Si", 0.8333, 0.6667, 0.4], ["Si", 0.8333, 0.1667, 0.4], ["C", 0.1667, 0.6667, 0.3854], ["C", 0.3333, 0.0, 0.3854], ["C", 0.1667, 0.1667, 0.3854], ["C", 0.3333, 0.5, 0.3854], ["C", 0.5, 0.8333, 0.3854], ["C", 0.5, 0.3333, 0.3854], ["C", 0.6667, 0.6667, 0.3854], ["C", 0.8333, 0.0, 0.3854], ["C", 0.6667, 0.1667, 0.3854], ["C", 0.8333, 0.5, 0.3854], ["C", 0.0, 0.8333, 0.3854], ["C", 0.0, 0.3333, 0.3854], ["H", 0.1667, 0.6667, 0.3607], ["H", 0.3333, 0.0, 0.3607], ["H", 0.1667, 0.1667, 0.3607], ["H", 0.3333, 0.5, 0.3607], ["H", 0.5, 0.8333, 0.3607], ["H", 0.5, 0.3333, 0.3607], ["H", 0.6667, 0.6667, 0.3607], ["H", 0.8333, 0.0, 0.3607], ["H", 0.6667, 0.1667, 0.3607], ["H", 0.8333, 0.5, 0.3607], ["H", 0.0, 0.8333, 0.3607], ["H", 0.0, 0.3333, 0.3607], ["Si", 0.0024, 0.4992, 0.0002], ["Si", 0.1683, 0.8385, 0.9996], ["Si", 0.9983, 0.9982, 0.9992], ["Si", 0.1681, 0.3312, 0.0023], ["Si", 0.3331, 0.6669, 0.9995], ["Si", 0.3375, 0.1688, 0.0014], ["Si", 0.4979, 0.5033, 0.0015], ["Si", 0.6634, 0.8344, 0.9978], ["Si", 0.5, 0.9974, 0.0002], ["Si", 0.6672, 0.3377, 0.0007], ["Si", 0.8373, 0.6689, 0.9997], ["Si", 0.8362, 0.1688, 0.9976], ["C", 0.1677, 0.6697, 0.0133], ["C", 0.3356, 0.0011, 0.0147], ["C", 0.1671, 0.1635, 0.0145], ["C", 0.3323, 0.502, 0.0156], ["C", 0.4994, 0.8321, 0.0144], ["C", 0.501, 0.3368, 0.0154], ["C", 0.6692, 0.6701, 0.013], ["C", 0.8318, 0.0006, 0.0127], ["C", 0.6678, 0.168, 0.0126], ["C", 0.8357, 0.5016, 0.0145], ["C", 0.0012, 0.8343, 0.0146], ["C", 0.0001, 0.3321, 0.0145], ["Si", 0.1669, 0.6674, 0.0577], ["Si", 0.3334, 0.9998, 0.0582], ["Si", 0.1665, 0.1654, 0.0582], ["Si", 0.3331, 0.5007, 0.0586], ["Si", 0.4998, 0.8327, 0.0579], ["Si", 0.5001, 0.3339, 0.0586], ["Si", 0.6675, 0.6679, 0.0575], ["Si", 0.8326, 1.0, 0.0572], ["Si", 0.6672, 0.1668, 0.0574], ["Si", 0.8338, 0.5004, 0.0581], ["Si", 0.0002, 0.8333, 0.058], ["Si", 0.9992, 0.3326, 0.0581], ["C", 0.1667, 0.5, 0.0725], ["C", 0.3333, 0.8333, 0.0725], ["C", 0.1667, 1.0, 0.0725], ["C", 0.3333, 0.3333, 0.0725], ["C", 0.5, 0.6667, 0.0725], ["C", 0.5, 0.1667, 0.0725], ["C", 0.6667, 0.5, 0.0725], ["C", 0.8333, 0.8333, 0.0725], ["C", 0.6667, 1.0, 0.0725], ["C", 0.8333, 0.3333, 0.0725], ["C", 0.0, 0.6667, 0.0725], ["C", 0.0, 0.1667, 0.0725], ["Si", 0.1667, 0.5, 0.1162], ["Si", 0.3333, 0.8333, 0.1162], ["Si", 0.1667, 1.0, 0.1162], ["Si", 0.3333, 0.3333, 0.1162], ["Si", 0.5, 0.6667, 0.1162], ["Si", 0.5, 0.1667, 0.1162], ["Si", 0.6667, 0.5, 0.1162], ["Si", 0.8333, 0.8333, 0.1162], ["Si", 0.6667, 1.0, 0.1162], ["Si", 0.8333, 0.3333, 0.1162], ["Si", 0.0, 0.6667, 0.1162], ["Si", 0.0, 0.1667, 0.1162], ["C", 0.1667, 0.6667, 0.1308], ["C", 0.3333, 0.0, 0.1308], ["C", 0.1667, 0.1667, 0.1308], ["C", 0.3333, 0.5, 0.1308], ["C", 0.5, 0.8333, 0.1308], ["C", 0.5, 0.3333, 0.1308], ["C", 0.6667, 0.6667, 0.1308], ["C", 0.8333, 0.0, 0.1308], ["C", 0.6667, 0.1667, 0.1308], ["C", 0.8333, 0.5, 0.1308], ["C", 0.0, 0.8333, 0.1308], ["C", 0.0, 0.3333, 0.1308], ["Si", 0.1667, 0.6667, 0.1743], ["Si", 0.3333, 0.0, 0.1743], ["Si", 0.1667, 0.1667, 0.1743], ["Si", 0.3333, 0.5, 0.1743], ["Si", 0.5, 0.8333, 0.1743], ["Si", 0.5, 0.3333, 0.1743], ["Si", 0.6667, 0.6667, 0.1743], ["Si", 0.8333, 0.0, 0.1743], ["Si", 0.6667, 0.1667, 0.1743], ["Si", 0.8333, 0.5, 0.1743], ["Si", 0.0, 0.8333, 0.1743], ["Si", 0.0, 0.3333, 0.1743], ["C", 1.0, 0.5, 0.1887], ["C", 0.1667, 0.8333, 0.1887], ["C", 0.0, 0.0, 0.1887], ["C", 0.1667, 0.3333, 0.1887], ["C", 0.3333, 0.6667, 0.1887], ["C", 0.3333, 0.1667, 0.1887], ["C", 0.5, 0.5, 0.1887], ["C", 0.6667, 0.8333, 0.1887], ["C", 0.5, 1.0, 0.1887], ["C", 0.6667, 0.3333, 0.1887], ["C", 0.8333, 0.6667, 0.1887], ["C", 0.8333, 0.1667, 0.1887], ["Si", 1.0, 0.5, 0.2324], ["Si", 0.1667, 0.8333, 0.2324], ["Si", 0.0, 0.0, 0.2324], ["Si", 0.1667, 0.3333, 0.2324], ["Si", 0.3333, 0.6667, 0.2324], ["Si", 0.3333, 0.1667, 0.2324], ["Si", 0.5, 0.5, 0.2324], ["Si", 0.6667, 0.8333, 0.2324], ["Si", 0.5, 1.0, 0.2324], ["Si", 0.6667, 0.3333, 0.2324], ["Si", 0.8333, 0.6667, 0.2324], ["Si", 0.8333, 0.1667, 0.2324], ["C", 0.1667, 0.6667, 0.247], ["C", 0.3333, 0.0, 0.247], ["C", 0.1667, 0.1667, 0.247], ["C", 0.3333, 0.5, 0.247], ["C", 0.5, 0.8333, 0.247], ["C", 0.5, 0.3333, 0.247], ["C", 0.6667, 0.6667, 0.247], ["C", 0.8333, 0.0, 0.247], ["C", 0.6667, 0.1667, 0.247], ["C", 0.8333, 0.5, 0.247], ["C", 0.0, 0.8333, 0.247], ["C", 0.0, 0.3333, 0.247], ["H", 0.1667, 0.6667, 0.2717], ["H", 0.3333, 0.0, 0.2717], ["H", 0.1667, 0.1667, 0.2717], ["H", 0.3333, 0.5, 0.2717], ["H", 0.5, 0.8333, 0.2717], ["H", 0.5, 0.3333, 0.2717], ["H", 0.6667, 0.6667, 0.2717], ["H", 0.8333, 0.0, 0.2717], ["H", 0.6667, 0.1667, 0.2717], ["H", 0.8333, 0.5, 0.2717], ["H", 0.0, 0.8333, 0.2717], ["H", 0.0, 0.3333, 0.2717], ["O", 0.6978, 0.8707, 0.777], ["O", 0.1023, 0.4851, 0.8171], ["Hf", 0.4224, 0.5174, 0.868], ["O", 0.843, 0.1734, 0.9591], ["Hf", 0.2852, 0.1782, 0.8749], ["O", 0.1671, 0.487, 0.7234], ["O", 0.4604, 0.1953, 0.9048], ["O", 0.8571, 0.6131, 0.725], ["O", 0.8749, 0.0273, 0.9002], ["O", 0.6906, 0.0187, 0.7231], ["O", 0.6064, 0.8396, 0.8881], ["O", 0.8531, 0.8608, 0.7218], ["Nb", 0.7697, 0.8339, 0.8693], ["O", 0.5611, 0.5758, 0.7257], ["O", 0.0021, 0.6692, 0.9107], ["Hf", 0.3303, 0.1677, 0.7176], ["O", 0.3027, 0.0528, 0.7777], ["Hf", 0.0293, 0.2911, 0.8354], ["O", 0.2735, 0.0521, 0.8431], ["Hf", 0.6664, 0.3667, 0.8711], ["O", 0.9847, 0.1696, 0.7143], ["O", 0.42, 0.739, 0.7283], ["O", 0.1756, 0.864, 0.9611], ["O", 0.3408, 0.6709, 0.6708], ["O", 0.4737, 0.3585, 0.8586], ["O", 0.3731, 0.6109, 0.8354], ["O", 0.4431, 0.0043, 0.7267], ["O", 0.4931, 0.993, 0.6704], ["O", 0.1856, 0.0123, 0.9093], ["Hf", 0.546, 0.9133, 0.757], ["O", 0.554, 0.289, 0.7218], ["O", 0.6387, 0.0558, 0.9094], ["O", 0.3636, 0.1757, 0.9633], ["O", 0.8567, 0.6731, 0.9613], ["O", 0.1994, 0.3022, 0.8565], ["Hf", 0.6328, 0.0254, 0.8614], ["O", 0.3596, 0.853, 0.9113], ["O", 0.1689, 0.3577, 0.6707], ["O", 0.3312, 0.1575, 0.6722], ["Hf", 0.3561, 0.0161, 0.9324], ["Nb", 0.8342, 0.9911, 0.6991], ["O", 0.667, 0.3591, 0.9629], ["Nb", 0.8594, 0.1841, 0.9145], ["Hf", 0.4276, 0.042, 0.8131], ["O", 0.8859, 0.8234, 0.8324], ["Hf", 0.3288, 0.8213, 0.7001], ["O", 0.8201, 0.1642, 0.6698], ["O", 0.5883, 0.1806, 0.8461], ["O", 0.6365, 0.6395, 0.8637], ["O", 0.8529, 0.2061, 0.8618], ["Nb", 0.5043, 0.8239, 0.9271], ["O", 0.8345, 0.5231, 0.8505], ["Hf", 0.9863, 0.792, 0.7032], ["O", 0.9837, 0.9745, 0.6704], ["O", 0.3363, 0.3676, 0.91], ["O", 0.1603, 0.8193, 0.6714], ["O", 0.4035, 0.6254, 0.9069], ["O", 0.9982, 0.4853, 0.67], ["O", 0.6387, 0.8318, 0.9596], ["O", 0.9872, 0.8867, 0.7763], ["O", 0.4987, 0.4977, 0.6705], ["O", 0.9779, 0.1371, 0.8046], ["Hf", 0.859, 0.503, 0.9337], ["O", 0.171, 0.6977, 0.8607], ["O", 0.1747, 0.3276, 0.9652], ["Hf", 0.0089, 0.8515, 0.9314], ["O", 0.4392, 0.8952, 0.8411], ["O", 0.5883, 0.0737, 0.7863], ["O", 0.0502, 0.3534, 0.9097], ["O", 0.3053, 0.3283, 0.7243], ["O", 0.3311, 0.8247, 0.7869], ["Nb", 0.2486, 0.6852, 0.8238], ["O", 0.9235, 0.8196, 0.8874], ["Hf", 0.9945, 0.7175, 0.8532], ["O", 0.6832, 0.8563, 0.6698], ["O", 0.1544, 0.7564, 0.7328], ["O", 0.6712, 0.4871, 0.9103], ["O", 0.1472, 0.9771, 0.7281], ["O", 0.9903, 0.9814, 0.9619], ["Nb", 0.868, 0.9348, 0.7979], ["O", 0.0911, 0.7518, 0.8097], ["O", 0.485, 0.5023, 0.964], ["O", 0.4868, 0.9789, 0.9622], ["Nb", 0.0117, 0.3574, 0.7014], ["O", 0.8345, 0.3163, 0.72], ["O", 0.7416, 0.9433, 0.8374], ["Hf", 0.643, 0.1727, 0.7021], ["O", 0.7907, 0.3324, 0.9049], ["Hf", 0.4997, 0.3647, 0.9363], ["O", 0.0023, 0.4925, 0.9625], ["Hf", 0.2324, 0.4673, 0.9327], ["O", 0.333, 0.6614, 0.9609], ["O", 0.6685, 0.3328, 0.6697], ["Hf", 0.3733, 0.5256, 0.7064], ["O", 0.8256, 0.6613, 0.6698], ["Nb", 0.158, 0.8669, 0.7678], ["Hf", 0.6694, 0.5026, 0.7038]]}, "definitions": "The barrier for holes is the channel's valence edge less the insulator's, and that for electrons is the insulator's conduction edge less the channel's. By our own rule, the glass's valence edge passes over one filled level for every 20 anions, which in oxides usually puts it 0.2 to 0.7 eV under the highest, and with nitrogen can put it further. Its conduction edge passes over up to as many empty levels that are spread over fewer than ten atoms.", "run_times": ["r²SCAN and HSE06 on the channel's crystal (8 atoms): 8 s on 16 vCPUs (Intel Xeon).", "melt, quench and vibrations of the glass with PET-MAD, 6 runs (104 atoms): 2,087 to 2,902 s each on 4 vCPUs (AMD EPYC).", "r²SCAN relaxation of the glass in the DFT code, 6 runs (104 atoms): 132 to 905 s each on 16 vCPUs (AMD EPYC, Intel Xeon).", "levels of the glass in the DFT code, once with HSE06 and twice with dielectric-dependent PBE0, 6 runs (104 atoms): 396 to 592 s each on 16 vCPUs (AMD EPYC, Intel Xeon).", "melt and quench of the insulator on the channel with PET-MAD, 10 runs (265 atoms): 1,234 to 2,702 s each on 16 vCPUs (AMD EPYC, Intel Xeon).", "r²SCAN relaxation of the stack in the DFT code, 10 runs (361 atoms): 233 to 558 s each on 16 vCPUs (AMD EPYC, Intel Xeon)."]}